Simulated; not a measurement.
{"formula": "UHTeI", "space_group": "R3m", "property": "orbital make-up of the electronic states", "method": {"name": "r²SCAN+rVV10, with Löwdin's projections of the states", "program": "our DFT code", "known_error": "In our tests on 61 crystals, our DFT code and VASP agreed within 0.05 eV on a centre and 1 point on a share nine times in ten, but another choice of orbitals often changes a share by 10 to 60% of itself, and typically moves a centre by 0.1 eV, or by 0.3 for an early metal's d and 0.7 for a metal's p."}, "notes": ["Our DFT code projects the states on free atoms' orbitals, made orthogonal by Löwdin's method, and our own script averages over energy, so counts and shares are approximate.", "A shell's centre is the mean energy of the middle 80% of its filled states, over all its element's atoms, and its marks are the means around their 10% and 90% points. Its count includes its share of the bonds, so a formally empty shell has one too.", "Energies are from the Fermi level, and states are counted down to −12 eV, or −17 for U 6d, Te 5s, Te 5p and I 5p. A shell may have gaps between its marks, so its centre is a mean and needn't be a level. Weight in a distant band can pull a mark far out, and the centre too.", "In reality the 5f states of U are much changed by spin–orbit coupling and by correlation, which are left out, so their figures are only a rough guide.", "Densities of states are of both spins, and are converged to about 5%, except beside narrow peaks and in dips. Those at the Fermi level are averaged over about 0.1 eV, so beside a steep edge they take in its tail.", "The rest of the states lies in shells that aren't named, such as most elements' outer s, or in no orbital, as between the atoms. Most metals' empty p shells aren't projected on, so their neighbours' counts and shares take in part of that weight.", "The d shell of U is wide enough to take in part of the neighbours' states, so its weight in the filled states and at the Fermi level can be too high.", "These states are calculated without spin–orbit coupling, which would split I 5p and Te 5p.", "The remaining notes are on the crystal's structure and ground state.", "A partly filled 5f shell has several states in r²SCAN, and a calculation can end in one that is up to 0.1 eV per atom above the lowest, with another gap and another ranking of the magnetic orders. In our tests, r²SCAN's volumes for metals with moments on uranium ran from 4% too small to 7% too large.", "DFT can miss strong correlation in the 5f bands of uranium, so the real states at the Fermi level may be quite different.", "r²SCAN+rVV10 can give a metal moments that are too large, or that the real one lacks, and can choose the wrong order."], "caution": "The crystal's structure or ground state is in some doubt; see the notes after the results.", "values": {"filled_shells": {"U 6d": {"electrons_per_atom": 2.6, "centre_eV": null, "lower_mark_eV": null, "upper_mark_eV": -1.1}, "U 5f": {"electrons_per_atom": 2.9, "centre_eV": -0.76, "lower_mark_eV": -2.5, "upper_mark_eV": -0.3}, "H 1s": {"electrons_per_atom": 1.0, "centre_eV": -4.06, "lower_mark_eV": -5.4, "upper_mark_eV": -2.1}, "Te 5s": {"electrons_per_atom": 1.7, "centre_eV": -10.29, "lower_mark_eV": -10.7, "upper_mark_eV": -7.8}, "Te 5p": {"electrons_per_atom": 4.1, "centre_eV": -1.75, "lower_mark_eV": -3.5, "upper_mark_eV": -0.8}, "I 5p": {"electrons_per_atom": 5.0, "centre_eV": -3.41, "lower_mark_eV": -4.9, "upper_mark_eV": -2.2}}, "states_at_the_fermi_level_per_eV_per_atom": 0.079, "mean_states_per_eV_per_atom_in_ranges_from_the_fermi_level": {"−1.5 to 0 eV": 0.79, "−0.3 to 0 eV": 0.33, "0 to 0.3 eV": 0.2, "0 to 1.5 eV": 0.75}, "shares_at_the_fermi_level_percent": {"U 5f": 70, "U 6d": 15, "Te 5p": 14, "the rest": 1}, "states_at_the_fermi_level_per_eV_per_atom_of_its_element": {"U 6d": 0.047, "U 5f": 0.22, "H 1s": 0.0, "Te 5s": 0.001, "Te 5p": 0.044, "I 5p": 0.001}}, "structure": {"cell": {"a": 3.982, "c": 22.753}, "sites": [["U", "3a", 0, 0, 0], ["H", "3a", 0, 0, 0.3299], ["Te", "3a", 0, 0, 0.7556], ["I", "3a", 0, 0, 0.5709]], "relaxed_in": "r²SCAN+rVV10", "starting_structure": "a calculated one from the Alexandria database"}, "ground_state": {"method": "r²SCAN+rVV10", "program": "our DFT code", "energy_above_hull_meV_per_atom": 6, "magnetic_order": "antiferromagnetic", "kind_of_order_is_decided_in_this_method": false}, "notes_on_the_results": {"notes": ["Part of U 6d lies far down, among the s bands, which pull its lower mark down to −9.6 eV, and can pull its centre too, which comes out at −3.60 eV, so neither is given as a value.", "Within 1.5 eV of the Fermi level the density of states, per eV and atom and averaged over about 0.1 eV, is highest (1.83) at +1.35 eV. Unaveraged, it is under 0.002, as in a gap or a very light band, from about +0.60 to +0.90 eV.", "The remaining notes are on the crystal's structure and ground state.", "The ground state's moments on uranium are the spins alone, without the orbital moments that spin–orbit coupling brings. The real moments on uranium, and their order, may be quite different, and in many such metals they vanish.", "The magnetic order is undecided, since the lowest states are too close to rank with confidence.", "The ground state's bands, in r²SCAN+rVV10, touch or overlap only slightly, and that functional can close a real gap.", "Spin–orbit coupling takes the ground state's density of states at the Fermi level from 0.08 to 0.06 per eV per atom."]}, "run_times": {"this_property": ["Our DFT code, r²SCAN+rVV10 single point with density of states (8 atoms, 10×10×10 k-mesh, 19×19×19 k-mesh for the density of states, spin-polarised): 3.3 min on 16 vCPUs (Intel Xeon)."]}}